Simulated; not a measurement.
{"formula": "KTl2SbI6", "space_group": "R3", "property": "Bader charges", "method": {"name": "r²SCAN+rVV10, with Bader's analysis of the density", "program": "our DFT code", "known_error": "In our tests on over 100 crystals, our DFT code's and VASP's mean charges of an element differed by 0.01 e in the median, and by about 0.3 e at most, in perchlorates, where our DFT code's match a calculation with all the electrons."}, "notes": ["A Bader charge is not an oxidation state: in a salt it's usually smaller, and in an alloy it also counts how the atoms share the space.", "Our own script averages the atoms' charges, and gives any maximum of the density on a bond between two like atoms of a non-metal or metalloid to those atoms.", "The values leave out spin–orbit coupling.", "The remaining notes are on the crystal's structure and ground state.", "Without spin–orbit coupling, the gap in r²SCAN+rVV10 of a halide of Tl or Pb is typically about 10% too narrow.", "With spin–orbit coupling a gap in r²SCAN+rVV10 is usually too narrow, so it needn't be nearer the real one than the gap without."], "values": {"mean_charges_e": {"K": 0.82, "Tl": 0.62, "Sb": 1.1, "I": -0.53}, "mean_basin_volumes_Å3": {"K": 22.2, "Tl": 35.3, "Sb": 23.1, "I": 52.8}}, "structure": {"cell": {"a": 8.647, "c": 20.725}, "sites": [["K", "3a", 0, 0, 0], ["Tl", "3a", 0, 0, 0.205], ["Tl", "3a", 0, 0, 0.726], ["Sb", "3a", 0, 0, 0.5138], ["I", "9b", 0.0095, 0.7271, 0.6021], ["I", "9b", 0.067, 0.3531, 0.0992]], "relaxed_in": "r²SCAN+rVV10", "starting_structure": "a calculated one from the Alexandria database"}, "ground_state": {"method": "r²SCAN+rVV10", "program": "our DFT code", "energy_above_hull_meV_per_atom": 61, "magnetic_order": "none"}, "notes_on_the_results": {"notes": ["The basins leave out 3% of the cell, where the density is under 0.001 electrons per bohr³."]}, "run_times": {"this_property": ["Our DFT code, r²SCAN+rVV10 single point with Bader charges (10 atoms, 98 k-points): 57 s on 4 vCPUs (Intel Xeon)."]}}